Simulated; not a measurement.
{"formula": "Ta3CoN", "space_group": "P-1", "property": "relaxed structure and formation energy", "method": {"name": "r²SCAN", "program": "dft", "known_error": "On magnetic metals in our tests, it missed measured formation enthalpies by 0.08 eV per atom and volumes by 2% on average. Its competing phases and elements may have used any of our builds. Put on one zero, their energies agreed within 0.13 meV per atom in nine of ten, but about one magnetic run in fifty ended in another state."}, "notes": ["A learned potential took the relaxation's first steps, and DFT finished it. No distortion of lower symmetry was looked for, except any that an order of spins or orbitals brings, so the crystal may be unstable against one.", "The values with spin–orbit coupling rest on a further run, with no atom moved and the spins started along c. All the others leave it out.", "The hull is built from a list of measured and predicted phases of these elements, in the same method. Most of those were relaxed by a learned potential and then loosely by DFT, which in a few left the potential's cell as it was.", "In our tests the cohesive energies of 22 transition metals missed by 0.4 eV per atom on average, and a compound carries its elements' errors in proportion.", "The states at the Fermi level are averaged over about 0.1 eV.", "A label such as Ta1 counts that element's sites, in the structure's order.", "The formation energy is relative to bcc Ta, ferromagnetic fcc Co (lower in r²SCAN than its usual form) and N₂ molecules.", "Our list of phases has no other structure of this formula, so none was compared.", "r²SCAN can give a metal moments that are too large, or that the real one lacks, and can choose the wrong order."], "structure": {"cell": {"a": 5.463, "b": 6.321, "c": 8.795, "alpha": 69.26, "beta": 84.24, "gamma": 73.27}, "sites": [["Ta", "2i", 0.103, 0.0992, 0.751], ["Ta", "2i", 0.1449, 0.5882, 0.7493], ["Ta", "2i", 0.2678, 0.1612, 0.0497], ["Ta", "2i", 0.2701, 0.9583, 0.4512], ["Ta", "2i", 0.2806, 0.461, 0.4357], ["Ta", "2i", 0.286, 0.64, 0.0638], ["Co", "2i", 0.4929, 0.7898, 0.7459], ["Co", "2i", 0.4942, 0.2178, 0.7514], ["N", "1a", 0, 0, 0], ["N", "1c", 0, 0.5, 0], ["N", "2i", 0.0003, 0.2586, 0.4972]], "relaxed_in": "r²SCAN", "before_relaxation": {"source": "a calculated one from the Alexandria database", "space_group": "Cmcm", "cell": {"a": 3.192, "b": 10.427, "c": 8.312}, "sites": [["Ta", "4c", 0, 0.0602, 0.25], ["Ta", "8f", 0, 0.3635, 0.0566], ["Co", "4c", 0, 0.7484, 0.25], ["N", "4a", 0, 0, 0]]}}, "values": {"formation_energy_eV_per_atom": -0.67, "energy_above_hull_meV_per_atom": 57, "cohesive_energy_eV_per_atom": 7.35, "band_gap_eV": 0.0, "states_at_fermi_level_per_eV_per_atom": 0.67, "unenhanced_sommerfeld_coefficient_mJ_per_K2_per_mol_of_atoms": 1.58, "density_g_per_cm3": 15.04, "volume_Å3_per_atom": 13.6, "magnetic_order": "antiferromagnetic", "kind_of_order_is_decided_in_this_method": true, "net_moment_μB_per_formula_unit": 0.0, "formation_energy_with_spin_orbit_eV_per_atom": -0.675, "band_gap_with_spin_orbit_eV": 0.0, "states_at_fermi_level_with_spin_orbit_per_eV_per_atom": 0.66, "dimensions_of_bonding": 3, "is_polar": false, "nearest_neighbours_Å": {"Ta–N": 2.12, "Ta–Co": 2.45}, "neighbours": {"Ta1": "2 N at 2.12 and 2.15 Å (151° apart), 3 Co (1 at 2.45, 1 at 2.46 and 1 at 3.19 Å) and 10 Ta at 2.99 to 3.20 Å", "Ta2": "2 N at 2.16 and 2.20 Å (139° apart), 2 Co at 2.56 and 2.57 Å and 12 Ta at 3.00 to 3.37 Å", "Ta3 and Ta4": "2 N at 2.14 to 2.20 Å (95 to 96° apart), 3 Co at 2.45 to 2.73 Å and 10 Ta at 2.94 to 3.30 Å", "Ta5 and Ta6": "2 N at 2.18 to 2.27 Å (89 to 90° apart), 3 Co at 2.62 to 2.85 Å and 11 Ta at 2.89 to 3.37 Å", "Co1": "8 Ta at 2.45 to 2.85 Å and 1 Co at 2.72 Å", "Co2": "9 Ta (8 at 2.46 to 2.83 and 1 at 3.19 Å) and 1 Co at 2.72 Å", "N1, N2 and N3": "6 Ta at 2.12 to 2.27 Å [NTa₆ octahedron, angles 84 to 94°]"}, "lowest_mixture_of_other_formulas": [{"formula": "Ta4Co2N", "space_group": "Fd-3m", "share_of_atoms": 0.7, "formation_energy_eV_per_atom": -0.595, "structure_is_from": "the Materials Project"}, {"formula": "Ta2N", "space_group": "P-31m", "share_of_atoms": 0.3, "formation_energy_eV_per_atom": -1.035, "structure_is_from": "the Materials Project"}], "energy_above_that_mixture_meV_per_atom": 57}, "notes_on_the_results": {"notes": ["The crystal's relaxation began in space group Cmcm with 10 atoms in the primitive cell, and didn't keep that symmetry."]}, "run_times": {"relaxation_and_ground_state": ["The learned potential PET-OMat, first guess at the structure, which DFT may not use (10 atoms): 13 s on 4 vCPUs (AMD EPYC).", "r²SCAN single point, 2 runs (10 atoms): 12 s (80 k-points, spin-polarised) and 16 s (432 k-points, light settings) on 4 vCPUs (AMD EPYC).", "r²SCAN single point, 30 runs (spin-polarised): from 10 s (10 atoms, 480 k-points, light settings) to 3.2 min (40 atoms, 192 k-points) on 16 vCPUs (AMD EPYC), summing to 19 min.", "r²SCAN relaxation, 5 runs (spin-polarised): from 21 s (10 atoms, 288 k-points, 7 steps) to 5.5 min (40 atoms, 84 k-points, 14 steps) on 16 vCPUs (AMD EPYC), summing to 12 min.", "r²SCAN single point, 2 runs (40 atoms, 192 k-points, spin-polarised, light settings): 23 to 25 min each on 16 vCPUs (AMD EPYC).", "r²SCAN single point with band energies (40 atoms, 192 k-points, bands at 259 k-points, spin-polarised): 6.8 min on 16 vCPUs (AMD EPYC).", "r²SCAN single point with density of states (40 atoms, 36 k-points, 288-point k-mesh for the density of states, spin-polarised): 2.5 min on 16 vCPUs (AMD EPYC).", "r²SCAN+SOC single point with density of states (40 atoms, 36 k-points, 288-point k-mesh for the density of states): 8.0 min on 16 vCPUs (AMD EPYC).", "Together these used 26 vCPU-hours."]}}